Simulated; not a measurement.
{"formula": "Rb2CdCrCl6", "space_group": "I4/mmm", "property": "magnetic ground state among collinear orders", "method": {"name": "r²SCAN+U+rVV10 (U = 1 eV on Cr)", "program": "dft", "known_error": "On oxides and halides with a U in our tests, it told rightly whether a magnet has a net moment or is an antiferromagnet in 158 of 184, missed measured ordered moments by 0.3 μB on average, and gave an order to 10 of 11 that really have none. Its competing phases and elements may have used any of our builds. Put on one zero, their energies agreed within 0.13 meV per atom in nine of ten, but about one magnetic run in fifty ended in another state."}, "notes": ["The moments are spins alone, and a site's is that within a sphere whose radius is about 0.4 of its atom's shortest bond.", "In our tests on five chlorides and bromides, the gap in r²SCAN with a U was up to 1.5 eV too narrow.", "With a U, an order of the d orbitals can distort a crystal far more than it really does."], "caution": "Some of these results are doubtful; see the notes after them.", "structure": {"cell": {"a": 7.13, "c": 10.392}, "sites": [["Rb", "4d", 0, 0.5, 0.25], ["Cd", "2a", 0, 0, 0], ["Cr", "2b", 0, 0, 0.5], ["Cl", "4e", 0, 0, 0.2418], ["Cl", "8h", 0.2622, 0.2622, 0]], "relaxed_in": "r²SCAN+U+rVV10 (U = 1 eV on Cr)", "starting_structure": "a calculated one from the Alexandria database"}, "values": {"magnetic_order": "ferromagnetic", "kind_of_order_is_decided_in_this_method": true, "net_moment_μB_per_formula_unit": 4.0, "magnetisation_T": 0.18, "site_moments_μB": {"Cr": 3.44}, "list_of_orders": [{"order": "parallel spins", "energy_meV_per_magnetic_atom": 0}, {"order": "spins opposed in half of the Cr–Cr pairs at 7.13 Å and 1/4 at 7.24 Å", "energy_meV_per_magnetic_atom": 4.2}, {"order": "spins opposed in half of the Cr–Cr pairs at 7.13 Å and half at 7.24 Å", "energy_meV_per_magnetic_atom": 7.8}, {"order": "spins opposed in all of the Cr–Cr pairs at 7.13 Å and half at 7.24 Å", "energy_meV_per_magnetic_atom": 8.3}]}, "ground_state": {"method": "r²SCAN+U+rVV10", "program": "dft", "energy_above_hull_meV_per_atom": 18}, "notes_on_the_results": {"notes": ["By their coarse meshes of k-points, the list's energies can be several meV off.", "The crystal's relaxation began in space group Fm-3m with 10 atoms in the primitive cell, and didn't keep that symmetry.", "This is the lowest state found from five collinear starts. The list's distances and energies, per Cr, are from rougher runs with fewer k-points, on the structure relaxed from parallel spins. With the full k-points, and relaxed only where that promised a gain, the best other state of short period (spins opposed in half of the pairs at 7.13 Å and half at 7.24 Å) lies 7.7 meV per Cr higher. An order that turns over less often, as with two layers up and two down, or unevenly, as with one spin in four, lies closer to parallel spins, at +4.2 meV per Cr with the full k-points, but isn't counted as the best other state. The gap depends on the magnetic order: on the k-points of the final runs in r²SCAN+U+rVV10, an order with opposed spins at +7.7 meV per Cr has a gap about 0.4 eV wider than the given order's. The list leaves out further states, from +16.8 up.", "The electrons with a U may settle in several states, and this is the lowest that a search found in this cell. The orbitals with a U have less symmetry than the starting structure, and the atoms were free to follow."]}}